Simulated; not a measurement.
{"formula": "Zr4Cu3Ga", "space_group": "Pmm2", "property": "relaxed structure and formation energy", "method": {"name": "r²SCAN", "program": "dft", "known_error": "On alloys and other crystals with few anions or none in our tests, it missed measured formation enthalpies by 0.05 eV per atom and volumes by 1.5% on average. Its competing phases and elements may have used any of our builds. Put on one zero, their energies agreed within 0.13 meV per atom in nine of ten, but about one magnetic run in fifty ended in another state."}, "notes": ["A learned potential took the relaxation's first steps, and DFT finished it. No distortion of lower symmetry was looked for, except any that an order of spins or orbitals brings, so the crystal may be unstable against one.", "The hull is built from a list of measured and predicted phases of these elements, in the same method. Most of those were relaxed by a learned potential and then loosely by DFT, which in a few left the potential's cell as it was.", "In our tests the cohesive energies of 22 transition metals missed by 0.4 eV per atom on average, and a compound carries its elements' errors in proportion.", "The states at the Fermi level are averaged over about 0.1 eV.", "A label such as Zr1 counts that element's sites, in the structure's order.", "The formation energy is relative to ω-Zr (lower in r²SCAN than its usual form), fcc Cu and α-Ga.", "Our list of phases has no other structure of this formula, so none was compared."], "caution": "Some of these results are doubtful; see the notes after them.", "values": {"formation_energy_eV_per_atom": -0.259, "energy_above_hull_meV_per_atom": 55, "cohesive_energy_eV_per_atom": 4.92, "band_gap_eV": 0.0, "states_at_fermi_level_per_eV_per_atom": 0.89, "unenhanced_sommerfeld_coefficient_mJ_per_K2_per_mol_of_atoms": 2.1, "density_g_per_cm3": 7.25, "volume_Å3_per_atom": 17.91, "magnetic_order": "ferromagnetic", "kind_of_order_is_decided_in_this_method": false, "net_moment_μB_per_formula_unit": 0.43, "dimensions_of_bonding": 3, "is_polar": true, "nearest_neighbours_Å": {"Cu–Cu": 2.51, "Cu–Ga": 2.53, "Zr–Cu": 2.77, "Zr–Ga": 2.79}, "neighbours": {"Zr1": "4 Ga at 2.79 Å, 3 Cu (1 at 2.85 and 2 at 2.92 Å) and 6 Zr (4 at 3.34 and 2 at 3.36 Å)", "Zr2": "5 Cu (4 at 2.79 and 1 at 2.83 Å), 2 Ga at 2.92 Å and 6 Zr (4 at 3.33 and 2 at 3.36 Å)", "Zr3": "7 Cu (4 at 2.77, 2 at 2.83 and 1 at 2.91 Å) and 6 Zr (4 at 3.33 and 2 at 3.36 Å)", "Zr4": "6 Cu (4 at 2.77 and 2 at 2.83 Å), 1 Ga at 2.94 Å and 6 Zr (4 at 3.34 and 2 at 3.36 Å)", "Cu1 and Cu2": "2 Cu at 2.51 Å (109° apart) and 7 Zr at 2.77 to 2.85 Å", "Cu3": "2 Ga at 2.53 Å (108° apart) and 7 Zr (4 at 2.79, 1 at 2.91 and 2 at 2.92 Å)", "Ga": "2 Cu at 2.53 Å (108° apart) and 7 Zr (4 at 2.79, 2 at 2.92 and 1 at 2.94 Å)"}, "shortest_distances_of_other_pairs_Å": {"Ga–Ga": 3.36}, "lowest_mixture_of_other_formulas": [{"formula": "Zr7Cu10", "space_group": "Cmce", "share_of_atoms": 0.637, "formation_energy_eV_per_atom": -0.183, "structure_is_from": "the Materials Project"}, {"formula": "Zr2Ga", "space_group": "I4/mcm", "share_of_atoms": 0.3, "formation_energy_eV_per_atom": -0.53, "structure_is_from": "the Materials Project"}, {"formula": "Zr3Ga2", "space_group": "P4/mbm", "share_of_atoms": 0.062, "formation_energy_eV_per_atom": -0.619, "structure_is_from": "the Materials Project"}], "energy_above_that_mixture_meV_per_atom": 55}, "structure": {"cell": {"a": 3.358, "b": 4.088, "c": 10.439}, "sites": [["Zr", "1a", 0, 0, 0], ["Zr", "1b", 0, 0.5, 0.315], ["Zr", "1c", 0.5, 0, 0.5085], ["Zr", "1d", 0.5, 0.5, 0.8045], ["Cu", "1a", 0, 0, 0.7268], ["Cu", "1b", 0, 0.5, 0.5864], ["Cu", "1c", 0.5, 0, 0.2293], ["Ga", "1d", 0.5, 0.5, 0.086]], "relaxed_in": "r²SCAN", "before_relaxation": {"source": "a calculated one from the Alexandria database", "space_group": "Pmm2", "cell": {"a": 3.32, "b": 4.141, "c": 10.568}, "sites": [["Zr", "1a", 0, 0, 0], ["Zr", "1b", 0, 0.5, 0.3202], ["Zr", "1c", 0.5, 0, 0.5074], ["Zr", "1d", 0.5, 0.5, 0.8107], ["Cu", "1a", 0, 0, 0.7283], ["Cu", "1b", 0, 0.5, 0.5896], ["Cu", "1c", 0.5, 0, 0.2313], ["Ga", "1d", 0.5, 0.5, 0.089]]}}, "notes_on_the_results": {"notes": ["The magnetic order is undecided, since the lowest states are too close to rank with confidence. DFT often gives a metal weak moments that the real one lacks, so this one's may not be real."]}, "run_times": {"relaxation_and_ground_state": ["The learned potential PET-MAD, first guess at the structure, which DFT may not use (8 atoms): 15 s on 4 vCPUs (AMD EPYC).", "r²SCAN single point, 11 runs (8 atoms): from 15 s (224 k-points, light settings) to 67 s (224 k-points, spin-polarised, light settings) on 4 vCPUs (AMD EPYC), summing to 7.1 min.", "r²SCAN single point (8 atoms, 594 k-points, spin-polarised): 41 s on 16 vCPUs (AMD EPYC).", "r²SCAN relaxation (8 atoms, 270 k-points, spin-polarised, 5 steps): 31 s on 16 vCPUs (AMD EPYC).", "r²SCAN single point with band energies (8 atoms, 594 k-points, bands at 282 k-points, spin-polarised): 46 s on 16 vCPUs (AMD EPYC).", "Together these used 61 vCPU-minutes."]}}